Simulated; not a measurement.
{"what": "Modifying a surface, as before an etch: added Cl, on bare Pd(100)", "coverage": "16 Cl atoms in the cell, which is 13.2 per nm², or 1 for each (1×1) cell of the unreconstructed face", "series": "The coverage changes, through 1, 4, 8, 12, 16 and 24 in the cell.", "method": "Plane-wave PAW DFT in our DFT code, with a smooth cutoff centred on 570 eV, a Γ-centred 3×3 mesh, a dipole correction, and Gaussian smearing of 0.2 eV, extrapolated to zero. Slabs and gases were relaxed in r²SCAN+rVV10. RPBE and rev-vdW-DF2 are single points on the r²SCAN+rVV10 structures and lattice, and of those only rev-vdW-DF2 has dispersion. The cell keeps the untreated lattice, so a modified layer can be strained. Energies have no zero-point, thermal or spin–orbit terms, and none is a barrier. Each slab's energy had a search for lower electronic states, spin-polarised ones included. Each gas is the lowest of a few shapes, in each functional's own lowest spin, which needn't be the measured ground state.", "starting_surface": "Pd₈₀, over 121.1 Å². The slab was cut from the bulk crystal, with 5 atomic layers. The lowest 2 are held at the bulk's places.", "search": "Basin hopping with short anneals, on the learned potentials PET-MAD-XS and PET-MAD-S (1.6), which have no spin, tried 35,587 structures, with the added atoms on the surface, in its bonds and beneath it. From the lowest, 200 more were tried on another learned potential. The lowest structures at a lower coverage (repeated at other sites) and with other added elements were also tried here, first on a learned potential. The surface's own atoms could move, but none was added or lost. A structure didn't count if a molecule had come off, if two like added atoms had bonded, if one lay among the held atoms, or if it stood over 6 Å above the starting top. DFT calculated 20 of them and relaxed 8, with PET-MAD-S choosing the optimiser's steps. The lowest in this cell needn't be the real surface's form, nor one that it can reach.", "known_errors": "This kind's check against measurements passed for structures, and missed for energies and levels. In r²SCAN+rVV10, 25 bond lengths of adatoms on metals, Si and Ge were off by a mean 1.3% (0.03 Å), and the commonest site was right in all 30 layers, though for I on Ni(100) the lowest structure was a rebuilt one, and not the measured overlayer. It overbound H, O, Cl and I on metals by a mean 12% of the bond to the free atom (0.41 eV in 14 cases, against a mark of 8%), and by 28% in the four with a halogen. On those 14, rev-vdW-DF2 erred by 12% and RPBE by 5%. They take the lowest calculated coverage, which can be below the measured one. In r²SCAN+rVV10, eight changes of a work function, ionisation energy or electron affinity were off by a mean 38% (0.51 eV, against a mark of 25%), and 11 of 12 measured signs were right. The largest error was 87% (2.6 eV), for O on diamond, where the search found a rebuilt layer that the real surface needn't have. Against nine measured enthalpies of reactions among main-group gases, the bare electronic energies were off by a mean 2% (0.16 eV) in r²SCAN+rVV10, 8% in RPBE, 5% in rev-vdW-DF2 and 2% in HSE06. Against four of tungsten's fluorides, which also lack spin–orbit coupling, r²SCAN+rVV10 overbound by a mean 7% (0.9 eV). Removal energies haven't been checked against measurements, and aren't etch rates. They can jump by several eV between coverages, with how well the hole heals. Of about 1,600 whose remaining atoms another calculation also reached, a fifth were over 10% lower with the rest in its lowest known form. RPBE's removal energies can be far below the others'. In one test each on Si, TiN and HfO₂, relaxing the slabs in RPBE at its own volume raised them by 1, 5 and 19% (up to 0.65 eV), which closed under a fifth of that difference. A second search, twice as hard and from another seed, ended over 0.05 eV a cell above or below the first in 3 of 78 plain overlayers, and in 33 of 76 rebuilt layers. Those 33 differed by a median 3% of the mean reaction energy (0.04 eV), and four by over 10%. On the same structures and one k-point, VASP differed from our DFT code by a mean 0.7% in both 173 reaction energies (0.01 eV) and 100 removal energies (0.03 eV). Lower structures can still have been missed. A rebuilt layer's shift of levels depends on the structure that its search ended in, which all the methods share. In 76 such layers a second search moved it by a mean 22% (0.24 eV) in r²SCAN+rVV10, and by up to 2 eV, with a change of sign. It moved 78 plain overlayers' shifts by a mean 4%, and seven of those by 0.05 to 0.5 eV.", "doubts": ["Some of these results are doubtful; see the notes after them."], "lowest_structure_in_r²SCAN+rVV10": "Back bonds broken in the cell: 28. Added atoms that lie beneath a neighbour: 8. Atoms other than H, N, O, S and halogens that lie over 1.2 Å from the starting places that they best match: 4 Pd (up to 4.3 Å; 4 lifted by over 1.5 Å, and at most 3.2).", "reaction_energies_eV (negative is downhill)": [{"reaction": "1/2 Cl₂(g) → Cl(surface)", "mean_from_the_starting_surface": {"r²SCAN+rVV10": -1.48, "RPBE": -0.79, "rev-vdW-DF2": -1.25}, "methods_on_its_sign": "they agree", "mean_from_12_to_16_in_the_cell": {"r²SCAN+rVV10": -0.89, "RPBE": -0.81, "rev-vdW-DF2": -0.81}}, {"reaction": "Cl(g) → Cl(surface)", "mean_from_the_starting_surface": {"r²SCAN+rVV10": -2.79, "RPBE": -2.09, "rev-vdW-DF2": -2.66}, "methods_on_its_sign": "they agree"}, {"reaction": "HCl(g) → Cl(surface) + 1/2 H₂(g)", "mean_from_the_starting_surface": {"r²SCAN+rVV10": -0.52, "RPBE": 0.11, "rev-vdW-DF2": -0.39}, "methods_on_its_sign": "they disagree, though the two with dispersion agree"}], "taking_off_an_atom": {"about": "The energy to take one atom of the surface into the gas, alone or with ligands from within 5 Å. PET-MAD-S ranked up to 12 unlike atoms that have enough within that reach, mostly with only their own and the nearest others, and DFT relaxed what the easiest of those left behind. That had no further search, so each value is an upper bound on its reaction's energy in this cell. A lone atom was taken from a modified site. Bonds and moves are net changes, since a like atom can drop into the hole. Only these products were tried.", "from_this_surface": [{"leaves_as": "Pd(g)", "its_unpaired_electrons_in_r²SCAN+rVV10": 0, "energy_eV": {"r²SCAN+rVV10": 4.5, "RPBE": 2.91, "rev-vdW-DF2": 4.11}, "methods_on_the_sign": "they agree", "bonds_cut": {"Pd–Pd": 6, "Pd–Cl": 2}, "atoms_tried": 12, "largest_move_of_the_rest_Å": 0.42, "doubts": ["Some of these results are doubtful; see the notes after them."], "notes_on_the_results": {"doubts": ["It's magnetic in r²SCAN+rVV10 (30.2 μB over all atoms) but hardly or not at all in RPBE, so that may be r²SCAN's known excess of magnetism.", "In r²SCAN+rVV10 the program warned of: unconfirmed state.", "In RPBE the program warned of: unconfirmed state.", "In rev-vdW-DF2 the program warned of: unconfirmed state."]}}, {"leaves_as": "PdCl₂(g)", "its_unpaired_electrons_in_r²SCAN+rVV10": 2, "energy_eV": {"r²SCAN+rVV10": 3.13, "RPBE": 1.52, "rev-vdW-DF2": 2.87}, "methods_on_the_sign": "they agree", "bonds_cut": {"Pd–Cl": 5}, "net_bonds_gained_by_the_rest": {"Pd–Cl": 3}, "its_ligands": "It had 2 of its 2 ligands already.", "atoms_tried": 12, "largest_move_of_the_rest_Å": 1.82, "doubts": ["Some of these results are doubtful; see the notes after them."], "notes_on_the_results": {"doubts": ["It's magnetic in r²SCAN+rVV10 (28.8 μB over all atoms) but hardly or not at all in RPBE, so that may be r²SCAN's known excess of magnetism.", "In r²SCAN+rVV10 the program warned of: unconfirmed state.", "In RPBE the program warned of: unconfirmed state.", "In rev-vdW-DF2 the program warned of: unconfirmed state."]}}], "from_the_starting_surface": [{"leaves_as": "Pd(g)", "its_unpaired_electrons_in_r²SCAN+rVV10": 0, "energy_eV": {"r²SCAN+rVV10": 5.07, "RPBE": 3.61, "rev-vdW-DF2": 4.66}, "methods_on_the_sign": "they agree", "bonds_cut": {"Pd–Pd": 8}, "atoms_tried": 1, "largest_move_of_the_rest_Å": 0.07, "doubts": ["Some of these results are doubtful; see the notes after them."], "notes_on_the_results": {"doubts": ["It's magnetic in r²SCAN+rVV10 (28.3 μB over all atoms) but hardly or not at all in RPBE, so that may be r²SCAN's known excess of magnetism.", "In r²SCAN+rVV10 the program warned of: unconfirmed state.", "In RPBE the program warned of: unconfirmed state.", "In rev-vdW-DF2 the program warned of: unconfirmed state."]}}]}, "the_modified_layer": {"about": "All in r²SCAN+rVV10, as means over each group. For the surface's own atoms, two numbers are the values before and after the modification. Bonds are judged by distance. A back bond joins two of the starting surface's atoms, other than H and terminal groups, and counts as broken once it's 25% longer or another atom has gone into it. ICOHP (more negative for a stronger covalent bond, and not a bond energy) and the bond order ICOBI come from our DFT code's own, still provisional projection, and compare only between bonds of the same elements. Bader's charges are left out where their basins are in doubt. Löwdin's depend on the projection, and show only trends.", "added_atoms": [{"atoms": "5 Cl, bonded to 2 Pd, with at least one of those over 0.6 Å above it", "height_over_those_Å": 0.61, "Bader_charge_e": -0.38, "Löwdin_charge_e": -0.27, "Cl–Pd": {"length_Å": 2.346, "range_Å": [2.28, 2.44], "ICOHP_eV": -2.23, "ICOBI": 0.35}}, {"atoms": "4 Cl, bonded to 2 Pd", "height_over_those_Å": 1.17, "Bader_charge_e": -0.35, "Löwdin_charge_e": -0.25, "Cl–Pd": {"length_Å": 2.315, "ICOHP_eV": -2.5, "ICOBI": 0.41}}, {"atoms": "3 Cl, bonded to 3 Pd, with at least one of those over 0.6 Å above it", "height_over_those_Å": 1.04, "Bader_charge_e": -0.39, "Löwdin_charge_e": -0.26, "Cl–Pd": {"length_Å": 2.447, "range_Å": [2.32, 2.72], "ICOHP_eV": -1.73, "ICOBI": 0.26}}, {"atoms": "2 Cl, bonded to 4 Pd", "height_over_those_Å": 1.32, "Bader_charge_e": -0.41, "Löwdin_charge_e": -0.28, "Cl–Pd": {"length_Å": 2.566, "range_Å": [2.41, 2.68], "ICOHP_eV": -1.14, "ICOBI": 0.17}}, {"atoms": "1 Cl, bonded to 3 Pd", "height_over_those_Å": 0.82, "Bader_charge_e": -0.43, "Löwdin_charge_e": -0.29, "Cl–Pd": {"length_Å": 2.503, "range_Å": [2.42, 2.6], "ICOHP_eV": -1.31, "ICOBI": 0.19}}, {"atoms": "1 Cl, bonded to 6 Pd", "height_over_those_Å": 1.23, "Bader_charge_e": -0.44, "Löwdin_charge_e": -0.31, "Cl–Pd": {"length_Å": 2.738, "range_Å": [2.54, 2.97], "ICOHP_eV": -0.74, "ICOBI": 0.11}}], "lowest_and_highest_added_atom_over_the_starting_top_Å": [-0.03, 4.44], "mean_distance_to_the_nearest_like_added_atom_Å": {"Cl": 3.24}, "the_surface's_atoms": [{"atoms": "9 Pd, bonded to 1 Cl of the added atoms", "rise_Å": 0.02, "Bader_charge_e": [0.0, 0.12], "change_of_Löwdin_charge_e": 0.09, "size_of_the_Hirshfeld_moment_μB": [0.34, 0.31], "back_bonds_an_atom": {"before": 10.2, "kept": 9.1, "broken": 1.1}, "kept_back_bonds": {"to": "Pd", "length_Å": [2.746, 2.762], "ICOHP_eV": [-0.89, -0.86], "ICOBI": [0.155, 0.151]}}, {"atoms": "8 Pd, bonded to 2 Cl of the added atoms", "rise_Å": 0.07, "Bader_charge_e": [-0.03, 0.22], "change_of_Löwdin_charge_e": 0.2, "size_of_the_Hirshfeld_moment_μB": [0.29, 0.38], "back_bonds_an_atom": {"before": 8.5, "kept": 7.5, "broken": 1.0}, "kept_back_bonds": {"to": "Pd", "length_Å": [2.745, 2.782], "ICOHP_eV": [-0.92, -0.83], "ICOBI": [0.169, 0.157]}}, {"atoms": "1 Pd, bonded to 3 Cl of the added atoms", "rise_Å": 0.07, "Bader_charge_e": [-0.03, 0.3], "change_of_Löwdin_charge_e": 0.29, "size_of_the_Hirshfeld_moment_μB": [0.28, 0.52], "back_bonds_an_atom": {"before": 8.0, "kept": 6.0, "broken": 2.0}, "kept_back_bonds": {"to": "Pd", "length_Å": [2.742, 2.76], "ICOHP_eV": [-0.9, -0.92], "ICOBI": [0.17, 0.192]}}, {"atoms": "4 lifted Pd, bonded to 4 Cl of the added atoms", "rise_Å": 3.03, "Bader_charge_e": [-0.03, 0.69], "change_of_Löwdin_charge_e": 0.52, "size_of_the_Hirshfeld_moment_μB": [0.28, 0.03], "back_bonds_an_atom": {"before": 8.0, "kept": 0.2, "broken": 7.8}, "kept_back_bonds": {"to": "Pd", "length_Å": [2.751, 2.97], "ICOHP_eV": [-1.06, -0.5], "ICOBI": [0.193, 0.083]}}], "broken_back_bonds_in_the_cell": 28, "the_cell's_net_and_summed_absolute_moments_μB": {"before": [28.15, 28.3], "after": [29.06, 29.0]}}, "levels_eV": {"work_function_before_and_after": {"r²SCAN+rVV10": [5.14, 6.08], "RPBE": [4.9, 5.76], "rev-vdW-DF2": [5.39, 6.06]}, "its_change": {"r²SCAN+rVV10": 0.94, "RPBE": 0.86, "rev-vdW-DF2": 0.67}}, "other_structures": {"others_that_r²SCAN+rVV10_relaxed_to_within_0.01_to_0.2_eV_a_cell": 2}, "structure": {"about": "Relaxed in r²SCAN+rVV10, in Cartesian Å, and without its 32 deepest atoms.", "cell": [[11.004, 0.0, 0.0], [0.0, 11.004, 0.0], [0.0, 0.0, 27.0]], "added": ["Cl 7.64 10.83 14.20", "Cl 5.65 2.31 14.07", "Cl 4.91 9.04 13.83", "Cl 2.89 0.52 13.72", "Cl 9.80 1.35 12.32", "Cl 4.38 4.54 12.17", "Cl 9.25 8.85 12.15", "Cl 6.60 6.92 12.08", "Cl 7.82 3.84 11.90", "Cl 1.65 2.79 11.84", "Cl 2.86 7.41 11.73", "Cl 10.84 5.65 11.39", "Cl 1.32 10.16 11.02", "Cl 7.28 0.89 10.07", "Cl 4.72 9.52 9.86", "Cl 4.16 1.76 9.72"], "others": ["Pd 7.65 1.78 12.98", "Pd 7.04 9.02 12.88", "Pd 3.72 2.47 12.83", "Pd 3.11 9.61 12.45", "Pd 7.14 9.47 9.95", "Pd 9.72 1.32 9.93", "Pd 9.79 9.59 9.92", "Pd 4.11 4.30 9.84", "Pd 9.56 4.09 9.83", "Pd 1.34 1.28 9.82", "Pd 1.34 4.13 9.80", "Pd 6.93 6.87 9.79", "Pd 1.38 6.92 9.77", "Pd 4.21 6.89 9.76", "Pd 6.80 4.19 9.76", "Pd 9.60 6.91 9.74", "Pd 0.02 10.98 7.87", "Pd 8.27 2.76 7.87", "Pd 0.01 5.48 7.86", "Pd 2.73 8.27 7.85", "Pd 10.97 2.71 7.85", "Pd 2.71 2.76 7.85", "Pd 8.30 10.99 7.85", "Pd 2.74 10.98 7.83", "Pd 0.04 8.28 7.83", "Pd 8.32 8.23 7.82", "Pd 5.51 0.02 7.81", "Pd 5.52 2.77 7.81", "Pd 2.76 5.52 7.80", "Pd 8.24 5.50 7.80", "Pd 5.50 5.52 7.80", "Pd 5.54 8.25 7.78", "Pd 1.37 4.11 5.91", "Pd 6.89 1.37 5.89", "Pd 9.64 9.64 5.89", "Pd 1.36 1.37 5.89", "Pd 1.37 6.87 5.89", "Pd 9.64 4.12 5.89", "Pd 6.87 4.11 5.89", "Pd 9.63 1.38 5.88", "Pd 4.12 9.63 5.88", "Pd 1.38 9.63 5.88", "Pd 9.65 6.87 5.88", "Pd 4.12 1.39 5.88", "Pd 6.90 9.63 5.88", "Pd 6.88 6.88 5.87", "Pd 4.11 4.14 5.87", "Pd 4.12 6.88 5.87"]}, "notes_on_the_results": {"doubts": ["It's magnetic in r²SCAN+rVV10 (29.0 μB over all atoms) but hardly or not at all in RPBE, so that may be r²SCAN's known excess of magnetism.", "In r²SCAN+rVV10 the program warned of: unconfirmed state.", "In RPBE the program warned of: unconfirmed state.", "In rev-vdW-DF2 the program warned of: unconfirmed state.", "Of the starting surface: It's magnetic in r²SCAN+rVV10 (28.3 μB over all atoms) but hardly or not at all in RPBE, so that may be r²SCAN's known excess of magnetism.", "Of the starting surface: In r²SCAN+rVV10 the program warned of: unconfirmed state.", "Of the starting surface: In RPBE the program warned of: unconfirmed state.", "Of the starting surface: In rev-vdW-DF2 the program warned of: unconfirmed state."]}, "run_times": ["r²SCAN+rVV10 relaxation of the starting surface in our DFT code, with other functionals' single points (80 atoms): 10,379 s on 16 vCPUs (Intel Xeon).", "r²SCAN+rVV10 relaxations of a gas in our DFT code, with other functionals' single points, 6 runs (1 to 3 atoms): 29 to 2,171 s each on 8 vCPUs (AMD EPYC).", "relaxations with the treatment undone, on the learned potential PET-MAD-S (1.6): 25 s on 32 vCPUs (Intel Xeon 6975P-C).", "r²SCAN+rVV10 relaxations of the surfaces that products leave behind, in our DFT code, with other functionals' single points, 2 runs (79 to 93 atoms): 2,116 to 9,897 s each on 32 vCPUs (AMD EPYC, Intel Xeon 6975P-C).", "basin hopping on the learned potentials PET-MAD-XS and PET-MAD-S (1.6), 2 runs (96 atoms): 2,760 to 3,735 s each on 16 vCPUs (AMD EPYC).", "random changes to structures, with no calculation: 6 s on 4 vCPUs (AMD EPYC).", "relaxations with a learned potential, and not DFT, 3 runs (96 atoms): 2 to 21 s each on one shared H100.", "r²SCAN+rVV10 relaxations of a coverage's candidates in our DFT code, with other functionals' single points (96 atoms): 11,667 s on 32 vCPUs (Intel Xeon)."]}